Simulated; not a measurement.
{"formula": "Ba3Rh4Sb4", "space_group": "Immm", "property": "Mössbauer parameters", "of": {"nucleus": "121Sb"}, "method": {"name": "r²SCAN+rVV10", "program": "dft", "known_error": "In our tests its isomer shifts missed 16 measured ones by 0.5 mm/s on average, and its quadrupole couplings missed 83 measured ones of various elements, three of them Sb's, by 10% in the median."}, "notes": ["The parameters are for atoms at rest. Velocities are for the γ ray of 37.13 keV. The coupling is eQVzz, for the ground level's tabulated quadrupole moment Q of −543 mb (Stone, IAEA, INDC(NDS)-0833, 2021). A site's number counts its element's sites in the structure's order.", "The hyperfine field rests on the calculated magnetic order, leaves out its orbital and dipolar parts, and isn't given as a value. At Sb in Pd₂MnSb it was 15% too large (Phys. Rev. C 13, OSTI 7362589).", "The isomer shift is against InSb, from the density at the nucleus by a straight line that is fitted to the measured shifts of 16 sites. In our tests that line put InSb itself at +0.47 mm/s, and not at zero. How well it ranks similar crystals hasn't been tested.", "Spin–orbit coupling is left out, which can move the gradients at and beside Sb. In our tests it moved some heavy elements' by next to nothing, and Bi's in Bi₂Se₃ by over half.", "The gradients are those of the magnetic state, whose order, uneven filling of the orbitals or slight distortion can give a site a gradient or an asymmetry that the structure's symmetry forbids."], "caution": "The crystal's structure or ground state is in some doubt; see the notes after the results.", "values": {"sites": {"Sb1": {"isomer_shift_mm_per_s": 0.76, "quadrupole_coupling_mm_per_s": -11.95, "Vzz_1e21_V_per_m2": 27.3, "asymmetry": 0.28, "Vzz_axis": "along c", "contact_hyperfine_field_T": null}, "Sb2": {"isomer_shift_mm_per_s": 1.65, "quadrupole_coupling_mm_per_s": 3.26, "Vzz_1e21_V_per_m2": -7.43, "asymmetry": 0.16, "Vzz_axis": "along c (towards a neighbouring Rh)", "contact_hyperfine_field_T": null}}, "mean_isomer_shift_mm_per_s": 1.2}, "structure": {"cell": {"a": 4.504, "b": 4.719, "c": 26.771}, "sites": [["Ba", "2a", 0, 0, 0], ["Ba", "4j", 0.5, 0, 0.1475], ["Rh", "4i", 0, 0, 0.248], ["Rh", "4j", 0.5, 0, 0.3961], ["Sb", "4i", 0, 0, 0.4452], ["Sb", "4j", 0.5, 0, 0.299]], "relaxed_in": "r²SCAN+rVV10", "starting_structure": "a calculated one from the Alexandria database"}, "ground_state": {"method": "r²SCAN+rVV10", "program": "dft", "energy_above_hull_meV_per_atom": 80, "magnetic_order": "ferromagnetic", "kind_of_order_is_decided_in_this_method": false}, "notes_on_the_results": {"notes": ["At Sb1 the calculation gives a contact hyperfine field of −0.9 T, counted as positive along the crystal's net spin moment.", "At Sb2 the calculation gives a contact hyperfine field of +3.2 T, counted as positive along the crystal's net spin moment.", "By Löwdin's projections, Sb1's valence shell holds 1.50 s and 3.49 p electrons, of which the p orbital along the axis of Vzz holds 0.98 electrons, and the two across it 1.26 each on average; Sb2's valence shell holds 1.48 s and 3.34 p electrons, of which the p orbital along the axis of Vzz holds 1.15 electrons, and the two across it 1.10 each on average. These counts move charge from anions to cations, so they compare only between sites with like neighbours, and to about 0.03 electron. In our tests such counts followed large changes of a gradient, but not always those of about 10%. In a few test crystals an s electron was worth about −19 mm/s of shift, and a p electron +1.", "The remaining notes are on the crystal's structure and ground state.", "The magnetic order is undecided, since the lowest states are too close to rank with confidence. DFT often gives a metal weak moments that the real one lacks, so this one's may not be real."]}, "run_times": {"this_property": ["r²SCAN+rVV10 single point with electric field gradients, 2 runs (11 atoms, spin-polarised): 80 s (324 k-points) and 1.8 min (675 k-points) on 16 vCPUs (AMD EPYC).", "r²SCAN+rVV10 single point (11 atoms, 324 k-points, spin-polarised): 76 s on 16 vCPUs (AMD EPYC).", "Together these used 70 vCPU-minutes."]}}